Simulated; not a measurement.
{"formula": "CrMn4Ga", "space_group": "C2/m", "property": "relaxed structure and formation energy", "method": {"name": "r²SCAN", "program": "dft", "known_error": "On magnetic metals in our tests, it missed measured formation enthalpies by 0.08 eV per atom and volumes by 2% on average. Its competing phases and elements may have used any of our builds. Put on one zero, their energies agreed within 0.13 meV per atom in nine of ten, but about one magnetic run in fifty ended in another state."}, "notes": ["A learned potential took the relaxation's first steps, and DFT finished it. No distortion of lower symmetry was looked for, except any that an order of spins or orbitals brings, so the crystal may be unstable against one.", "The hull is built from a list of measured and predicted phases of these elements, in the same method. Most of those were relaxed by a learned potential and then loosely by DFT, which in a few left the potential's cell as it was.", "In our tests the cohesive energies of 22 transition metals missed by 0.4 eV per atom on average, and a compound carries its elements' errors in proportion.", "The states at the Fermi level are averaged over about 0.1 eV.", "A label such as Mn1 counts that element's sites, in the structure's order.", "Our list of phases has no other structure of this formula, so none was compared.", "r²SCAN puts the magnetic metals Cr, Fe and Co too low in energy beside many of their compounds, so one that has been made can seem unstable, most of all where that element is among its competing phases. In our tests, the formation energies of CoSb, Co₂P, Zr₂Co, HfCo₂, FeGe, FeSi and Cr₃Si lay about 0.1 to 0.2 eV per atom above measured ones, but those of Pt's alloys with Cr or Fe (CrPt₃, FePt, FePt₃ and Fe₃Pt) lay about as far below.", "r²SCAN can give a metal moments that are too large, or that the real one lacks, and can choose the wrong order.", "r²SCAN's large moments on Mn made several metals' volumes over 5% too large in our tests."], "values": {"formation_energy_eV_per_atom": -0.081, "energy_above_hull_meV_per_atom": 34, "cohesive_energy_eV_per_atom": 3.29, "band_gap_eV": 0.0, "states_at_fermi_level_per_eV_per_atom": 0.49, "unenhanced_sommerfeld_coefficient_mJ_per_K2_per_mol_of_atoms": 1.16, "density_g_per_cm3": 6.49, "volume_Å3_per_atom": 14.57, "magnetic_order": "antiferromagnetic", "kind_of_order_is_decided_in_this_method": true, "net_moment_μB_per_formula_unit": 0.0, "dimensions_of_bonding": 3, "is_polar": false, "nearest_neighbours_Å": {"Mn–Mn": 2.61, "Cr–Mn": 2.65, "Mn–Ga": 2.69}, "neighbours": {"Cr": "10 Mn (4 at 2.65, 4 at 2.66 and 2 at 3.04 Å), 2 Ga at 3.05 Å and 2 Cr at 3.13 Å", "Mn1": "9 Mn (4 at 2.61 to 2.66 and 5 at 2.99 to 3.13 Å), 3 Cr (2 at 2.65 and 1 at 3.04 Å) and 2 Ga at 2.69 Å", "Mn2": "9 Mn at 2.66 to 3.13 Å, 2 Cr at 2.66 Å and 3 Ga (2 at 2.69 and 1 at 3.04 Å)", "Ga": "10 Mn (8 at 2.69 and 2 at 3.04 Å), 2 Cr at 3.05 Å and 2 Ga at 3.13 Å"}, "lowest_mixture_of_other_formulas": [{"formula": "Mn3Ga", "space_group": "I4/mmm", "share_of_atoms": 0.667, "formation_energy_eV_per_atom": -0.172, "structure_is_from": "the Materials Project"}, {"formula": "Cr", "share_of_atoms": 0.167}, {"formula": "Mn", "share_of_atoms": 0.167}], "energy_above_that_mixture_meV_per_atom": 34}, "structure": {"cell": {"a": 9.655, "b": 3.131, "c": 6.098, "beta": 108.49}, "sites": [["Cr", "2a", 0, 0, 0], ["Mn", "4i", 0.3322, 0, 0.1606], ["Mn", "4i", 0.3315, 0, 0.6701], ["Ga", "2c", 0, 0, 0.5]], "relaxed_in": "r²SCAN", "before_relaxation": {"source": "a calculated one from the Alexandria database", "space_group": "C2/m", "cell": {"a": 9.066, "b": 2.849, "c": 5.543, "beta": 107.96}, "sites": [["Cr", "2a", 0, 0, 0], ["Mn", "4i", 0.329, 0, 0.158], ["Mn", "4i", 0.3302, 0, 0.6704], ["Ga", "2c", 0, 0, 0.5]]}}, "notes_on_the_results": {"notes": ["The formation energy is relative to antiferromagnetic bcc Cr, antiferromagnetic δ-Mn (lower in r²SCAN than its usual form) and α-Ga."]}, "run_times": {"relaxation_and_ground_state": ["The learned potential PET-OMat, first guess at the structure, which DFT may not use (6 atoms): 9 s on 4 vCPUs (AMD EPYC).", "r²SCAN single point, 2 runs (6 atoms, spin-polarised): 28 s (144 k-points) and 81 s (756 k-points, light settings) on 4 vCPUs (AMD EPYC).", "r²SCAN relaxation, 7 runs (spin-polarised): from 12 s (6 atoms, 525 k-points, 4 steps) to 52 s (12 atoms, 252 k-points, 11 steps) on 16 vCPUs (AMD EPYC), summing to 2.9 min.", "r²SCAN single point, 24 runs (6 atoms, spin-polarised, light settings): from 15 s (540 k-points) to 57 s (756 k-points) on 4 vCPUs (AMD EPYC), summing to 11 min.", "r²SCAN single point, 28 runs (spin-polarised): from 6 s (6 atoms, 648 k-points, light settings) to 25 s (12 atoms, 480 k-points) on 16 vCPUs (AMD EPYC), summing to 5.6 min.", "r²SCAN single point with band energies (12 atoms, 480 k-points, bands at 366 k-points, spin-polarised): 52 s on 16 vCPUs (AMD EPYC).", "Together these used 3.3 vCPU-hours."]}}